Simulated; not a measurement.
{"formula": "Ho", "space_group": "P6_3/mmc", "property": "the elastic constants, and the bulk, shear and Young's moduli", "method": {"name": "small strains, starting from the crystal as relaxed in MS2", "program": "VASP 6.6.1", "run_in": "MS2", "as_run": ["VASP strained the relaxed crystal, in MS2."], "in_general": "The cell is strained slightly along each independent direction, its atoms are relaxed, and the elastic constants are read from the stresses, in the ground state's own method and magnetic order. The moduli are Hill's means for a dense polycrystal at 0 K. They say how a perfect crystal gives at first, and nothing of when it yields or breaks. Our DFT code, VASP or ABINIT gives the forces and stresses, and our own scripts fit the constants to them. Outside our DFT code they also relax the atoms, and they correct VASP's stress for its cutoff.", "caveats": ["Our PAW files hold the 4f electrons of Ho in the core, as those of a trivalent ion, so its 4f moments and levels are left out unless a method treats that shell by name."]}, "notes": ["VASP strained the relaxed crystal, in MS2."], "structure": {"cell": {"a": 3.549, "c": 5.505}, "sites": [["Ho", "2c", "1/3", "2/3", 0.25]], "relaxed_in": "MS2", "starting_structure": "a measured one from the Crystallography Open Database"}, "values": {"bulk_modulus_in_GPa": 44, "shear_modulus_in_GPa": 29, "Young's_modulus_in_GPa": 71}, "notes_on_the_results": {"notes": ["Elastic constants in GPa (atoms relaxed under strains of about 2%, x along a and y in the plane of a and b): C₁₁ = 79.1, C₁₂ = 21.2, C₁₃ = 26.5, C₃₃ = 92.3, C₄₄ = 28.8.", "A polycrystal, by Hill's mean: bulk modulus 44.1 GPa, shear modulus 29.0 GPa, Young's modulus 71.4 GPa, Poisson's ratio 0.23."]}, "run_times": {"this_calculation": ["The learned potential PET-OMat, finite-difference Hessian to precondition DFT's relaxation, 4 runs (2 atoms): 1 to 13 s each on 4 vCPUs (AMD EPYC), summing to 28 s.", "VASP, MS2 relaxation in a fixed cell for the elastic constants, 2 runs (2 atoms, 7,935 k-points, 1 step): 58 to 62 s each on 16 vCPUs.", "VASP, MS2 relaxation in a fixed cell for the elastic constants, 2 runs (2 atoms, 7,935 k-points, 3 steps): 8.3 to 10 min each on 32 vCPUs (AMD EPYC).", "Together these used 11 vCPU-hours."]}}